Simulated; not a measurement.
{"formula": "Sc5Ga2Sn2", "space_group": "Cmce", "property": "optical response and colour of a metal", "method": {"name": "r²SCAN", "program": "dft", "known_error": "In our tests on 21 metals, its reflectance near 633 nm missed the measured one by 4 percentage points in the median, but by 19 to 28 in copper, TiN and AuAl₂, and in an earlier test by 38 in VN."}, "notes": ["The spectrum is that of independent particles, without local fields or spin–orbit coupling. The free electrons' damping isn't calculated, but taken as 0.1 eV. The transitions between bands are smeared by 0.1 eV, and their lifetimes, which would smooth peaks and dips, are left out.", "A reflectance is a flat surface's at normal incidence, and the colour is that of its mirror reflection in daylight. They and ε are means over polarisations. The film is free-standing and has that mean ε, and the sunlight is AM1.5G. The sphere is far smaller than the wavelength, and a value for a range is a mean over photon energy.", "The lowest plasmon is taken as the first energy at which ε₁ rises through zero with an ε₂ under 2, or under 5 if that zero is sharp. The strongest peak of energy loss can lie far higher. Over 8 eV ε₁ often grazes zero, so the plasmon can be many eV wide, and another zero could have counted. Its energy hasn't been tested against measurement."], "values": {"unscreened_plasma_energy_of_free_electrons_eV": 1.97, "least_unscreened_plasma_energy_over_polarisations_eV": 1.72, "polarisation_of_plasmon_and_onset": "along c", "lowest_plasmon_eV": 14.2, "interband_onset_eV": null, "reflectance_percent": {"450 nm": 43, "550 nm": 42, "633 nm": 49, "650 nm": 51}, "permittivity_at_633_nm": {"ε1": -1.2, "ε2": 13}, "interband_ε2": {"0.5 eV": 52, "0.75 eV": 43, "1 eV": 41, "1.25 eV": 33, "1.5 eV": 23, "2 eV": 12, "3 eV": 11, "5 eV": 9.7}, "plasmonic_quality_−ε1/ε2_at_633_nm": 0.1, "colour_CIELAB": {"L*": 72, "a*": 4, "b*": 1, "C*": 4}, "sunlight_absorbed_by_an_opaque_piece_percent": 46, "daylight_through_a_10_nm_film_percent": 36, "width_of_hyperbolic_range_eV": 0.0, "absorption_of_a_small_sphere_in_water_um2_per_um3": {"400 to 700 nm": 19, "700 to 1350 nm": 5.7}, "mean_interband_ε2_from_800_to_2500_nm": 37}, "structure": {"cell": {"a": 14.505, "b": 7.481, "c": 7.355}, "sites": [["Sc", "4a", 0, 0, 0], ["Sc", "16g", 0.1301, 0.175, 0.3256], ["Ga", "8f", 0, 0.123, 0.624], ["Sn", "8d", 0.212, 0, 0]], "relaxed_in": "r²SCAN", "starting_structure": "a calculated one from the Alexandria database"}, "ground_state": {"method": "r²SCAN", "program": "dft", "energy_above_hull_meV_per_atom": 38, "magnetic_order": "none"}, "notes_on_the_results": {"notes": ["The free electrons' plasma energy is 1.97 eV (1.7 along a, 1.9 along b and 2.2 along c). The plasmon is given for light polarised along c, where the crystal conducts best. That polarisation's ε₁ first rises through zero at 0.22 eV, but with an ε₂ of 91 that is too damped to count as a plasmon. The lowest zero that is sharp, or has little loss, is the plasmon at 14.20 eV.", "For light polarised along c, the ε₂ of the transitions between bands is already over 1 at 0.3 eV, the lowest energy that is looked at, so no onset is given. A clear window, in which it stays under 1 just above the plasmon, is looked for only where the plasmon lies under 5 eV.", "At 633 nm, by axis, ε is 0.67 + 14i along a, −1.4 + 14i along b and −2.9 + 10i along c. Depending on the polarisation, it reflects 47% along a, 50% along b and 49% along c, a contrast of 3 points.", "The absorption of a small sphere of it in water has no strong, clear peak between 0.5 and 5 eV, but rises to 46 μm² per μm³ by 5 eV. The sphere's plasmon needs ε₁ near −3.5 and a small ε₂.", "From 5.01 eV to 5.52 eV, ε₁ is negative for one polarisation and positive for another, and that is the widest of several such stretches. But to count as hyperbolic it has to be larger in size than ε₂ in both, and no such range is 0.05 eV wide. Within that stretch it comes nearest at 5.20 eV, where ε is −2.0 + 11i along a, 1.3 + 9.0i along b and −0.61 + 9.6i along c."]}, "run_times": {"this_property": ["r²SCAN single point with independent-particle optics (18 atoms, 144 k-points, 36-point k-mesh for the optics, 273 bands, k·p interpolation between the k-points): 28 s on 16 vCPUs (AMD EPYC)."]}}